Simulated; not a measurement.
{"formula": "Hf2Co12P7", "space_group": "P-6", "property": "magnetocrystalline anisotropy and orbital moments", "method": {"name": "r²SCAN with spin–orbit coupling, in the projected form, by second variation, summed by tetrahedra, without the spins' canting", "program": "dft", "known_error": "On 20 ferromagnetic metals in our tests, given their measured structures and orders, it had the measured easy direction for 16 and the anisotropy constant within a factor of two for 10, but another order can reverse its sign. r²SCAN has no unique form for spins that can tilt. On 60 random magnets with small cells, in the DFT code but with smearing, older PAW data and coarser k-meshes, the spin–orbit part in its multicollinear form, which we trust less, differed from the projected form's by a median of 21%, and had the other sign for 6."}, "notes": ["The anisotropy field is 2K/M, the magnetic hardness is √(K/μ₀M²), and the bound on the energy product is for a coercivity as large as that field.", "With so heavy an element, second variation can be a third off a self-consistent result.", "The anisotropy is for 0 K, and includes the dipolar energy. We haven't tested the orbital moments against measurements.", "An element's sites are numbered as they come in the structure.", "The remaining notes are on the crystal's structure and ground state.", "r²SCAN can give a metal moments that are too large, or that the real one lacks, and can choose the wrong order."], "structure": {"cell": {"a": 8.827, "c": 3.527}, "sites": [["Hf", "1a", 0, 0, 0], ["Hf", "1d", "1/3", "2/3", 0.5], ["Co", "3j", 0.1039, 0.3968, 0], ["Co", "3j", 0.3915, 0.2137, 0], ["Co", "3k", 0.0508, 0.7712, 0.5], ["Co", "3k", 0.5338, 0.099, 0.5], ["P", "1e", "2/3", "1/3", 0], ["P", "3j", 0.0785, 0.6278, 0], ["P", "3k", 0.2576, 0.0421, 0.5]], "relaxed_in": "r²SCAN", "starting_structure": "a calculated one from the Materials Cloud three-dimensional crystals database, as copied in the data set Massive Atomic Diversity"}, "values": {"anisotropy_constant_MJ_per_m3": 0.61, "anisotropy_energy_meV_per_magnetic_atom": 0.3, "easy_axis": "c", "direction_is_clear_of_the_k_point_error": true, "anisotropy_field_T": 4.3, "magnetic_hardness_parameter": 2.46, "bound_on_the_energy_product_kJ_per_m3": 25, "spin_magnetisation_T": 0.35, "orbital_moments_μB": {"spins along c": {"Hf1": -0.01, "Hf2": -0.004, "Co1": 0.005, "Co2": 0.001, "Co3": 0.002, "Co4": 0.043}, "spins along a": {"Hf1": -0.006, "Hf2": -0.001, "Co1": 0.012, "Co2": 0.007, "Co3": 0.011, "Co4": 0.043}}}, "ground_state": {"method": "r²SCAN", "program": "dft", "energy_above_hull_meV_per_atom": 0, "magnetic_order": "ferromagnetic"}, "notes_on_the_results": {"notes": ["Spin–orbit coupling is added to the collinear state by second variation. In r²SCAN the spin moments within atomic spheres are Hf1 0.05, Co1 0.50, Co2 0.47, Co3 0.43, Co4 1.26, P1 −0.04 μB. The magnetic atoms are taken to be those of Co4.", "The easy axis is c. Spins at right angles to it, along a, cost 0.301 meV per magnetic atom more, so K = 0.61 MJ/m³, to within about 0.08 from the k-points and how they are summed.", "In meV per magnetic atom, the energy along a less that along c is made of +0.374 from spin–orbit coupling in second variation with smearing, −0.076 from removing the smearing and +0.003 from the dipolar fields between the atoms (without a sample's shape). Half the change in each element's spin–orbit energy is Hf +0.203, Co +0.179, P −0.007. That splits what two elements cause together equally between them, and would add up to the first part if second order were exact.", "Orbital moments are means over a site's atoms, projected on orthogonalised (Löwdin) atomic orbitals, in second variation, and positive where parallel to the atom's spin.", "The dipolar part is summed over the spin density of the run without spin–orbit coupling. It leaves out each atom's field on itself, taking an atom to be all the points that lie nearest to it.", "In its projected form, r²SCAN sees the spin density only along the direction that is being tested, so a tilt of the spins away from that direction has no exchange field. Symmetry lets the spins cant when they lie along some of these directions. The projected form leaves out the energy of that canting, which can exceed the whole anisotropy, and reverse its sign.", "The finest k-mesh has 7,425 points. The directions' energies are summed on it by tetrahedra, which have no smearing but converge more slowly with the k-mesh. The density, the spin and orbital moments and the elements' shares have a Gaussian smearing of 0.1 eV. The PAW data and the cutoff, of 561 eV, are the defaults of the DFT code."]}, "run_times": {"this_property": ["r²SCAN single point (21 atoms, 275 k-points, spin-polarised): 47 s on 8 vCPUs (Intel Xeon).", "NumPy and SciPy, dipolar sum over the spin density: 9 s on 8 vCPUs (Intel Xeon).", "r²SCAN single point with force-theorem magnetic anisotropy, continued from the converged state, 2 runs (21 atoms, 275 k-points, spin-polarised): 9.9 min (2,200-point k-mesh for the non-self-consistent bands) and 27 min (7,425-point k-mesh for the non-self-consistent bands) on 8 vCPUs (Intel Xeon).", "Together these used 5.1 vCPU-hours."]}}